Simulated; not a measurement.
{"formula": "Zr3NiIr2Zn2Ga", "space_group": "Amm2", "property": "relaxed structure and formation energy", "method": {"name": "r²SCAN", "program": "dft", "known_error": "On alloys and other crystals with few anions or none in our tests, it missed measured formation enthalpies by 0.05 eV per atom and volumes by 1.5% on average. Its competing phases and elements may have used any of our builds. Put on one zero, their energies agreed within 0.13 meV per atom in nine of ten, but about one magnetic run in fifty ended in another state."}, "notes": ["A learned potential took the relaxation's first steps, and DFT finished it. No distortion of lower symmetry was looked for, except any that an order of spins or orbitals brings, so the crystal may be unstable against one.", "The values with spin–orbit coupling rest on a further run, with no atom moved. All the others leave it out.", "The hull is built from a list of measured and predicted phases of these elements, in the same method. Most of those were relaxed by a learned potential and then loosely by DFT, which in a few left the potential's cell as it was.", "In our tests the cohesive energies of 22 transition metals missed by 0.4 eV per atom on average, and a compound carries its elements' errors in proportion.", "The states at the Fermi level are averaged over about 0.1 eV.", "A label such as Zr1 counts that element's sites, in the structure's order.", "Our list of phases has no other structure of this formula, so none was compared."], "values": {"formation_energy_eV_per_atom": -0.72, "energy_above_hull_meV_per_atom": 51, "cohesive_energy_eV_per_atom": 5.36, "band_gap_eV": 0.0, "states_at_fermi_level_per_eV_per_atom": 0.64, "unenhanced_sommerfeld_coefficient_mJ_per_K2_per_mol_of_atoms": 1.51, "density_g_per_cm3": 10.23, "volume_Å3_per_atom": 16.54, "magnetic_order": "none", "formation_energy_with_spin_orbit_eV_per_atom": -0.718, "band_gap_with_spin_orbit_eV": 0.0, "states_at_fermi_level_with_spin_orbit_per_eV_per_atom": 0.62, "dimensions_of_bonding": 3, "is_polar": true, "nearest_neighbours_Å": {"Ni–Ga": 2.43, "Ni–Zn": 2.49, "Ir–Zn": 2.72, "Zr–Ir": 2.76}, "neighbours": {"Zr1": "4 Ir at 2.76 Å, 1 Ni at 2.87 Å, 4 Zn at 3.01 Å, 2 Ga at 3.02 Å and 2 Zr at 3.34 Å", "Zr2": "4 Ir at 2.76 Å, 1 Ni at 2.86 Å, 4 Zn (2 at 2.99 and 2 at 3.01 Å), 2 Ga at 3.03 Å and 2 Zr at 3.34 Å", "Ni": "2 Ga at 2.43 Å, 4 Zn at 2.49 Å and 3 Zr (2 at 2.86 and 1 at 2.87 Å)", "Ir": "2 Zn at 2.72 and 2.73 Å, 1 Ga at 2.72 Å and 6 Zr at 2.76 Å", "Zn": "2 Ni at 2.49 Å, 2 Ir at 2.72 and 2.73 Å and 6 Zr (2 at 2.99 and 4 at 3.01 Å)", "Ga": "2 Ni at 2.43 Å (87° apart), 2 Ir at 2.72 Å and 6 Zr (2 at 3.02 and 4 at 3.03 Å)"}, "shortest_distances_of_other_pairs_Å": {"Zn–Ga": 3.13, "Zn–Zn": 3.17, "Ni–Ni": 3.34, "Ir–Ir": 3.34, "Ga–Ga": 3.34}, "lowest_mixture_of_other_formulas": [{"formula": "ZrIrZn", "space_group": "Cmcm", "share_of_atoms": 0.667, "formation_energy_eV_per_atom": -0.81, "structure_is_from": "Alexandria"}, {"formula": "ZrNiGa", "space_group": "P-62m", "share_of_atoms": 0.333, "formation_energy_eV_per_atom": -0.691, "structure_is_from": "the Materials Project"}], "energy_above_that_mixture_meV_per_atom": 51}, "structure": {"cell": {"a": 3.344, "b": 12.45, "c": 7.151}, "sites": [["Zr", "2a", 0, 0, 0], ["Zr", "4d", 0, 0.2006, 0.4042], ["Ni", "2a", 0, 0, 0.5987], ["Ir", "4e", 0.5, 0.1656, 0.1039], ["Zn", "4e", 0.5, 0.1272, 0.7299], ["Ga", "2b", 0.5, 0, 0.3524]], "relaxed_in": "r²SCAN", "before_relaxation": {"source": "a calculated one from the Open Quantum Materials Database", "space_group": "Amm2", "cell": {"a": 3.458, "b": 12.382, "c": 7.119}, "sites": [["Zr", "2a", 0, 0, 0], ["Zr", "4d", 0, 0.202, 0.3981], ["Ni", "2a", 0, 0, 0.5945], ["Ir", "4e", 0.5, 0.1658, 0.0996], ["Zn", "4e", 0.5, 0.1258, 0.7241], ["Ga", "2b", 0.5, 0, 0.3497]]}}, "notes_on_the_results": {"notes": ["The formation energy is relative to ω-Zr (lower in r²SCAN than its usual form), ferromagnetic fcc Ni, fcc Ir, hcp Zn and α-Ga.", "No lower state came from starting with parallel spins."]}, "run_times": {"relaxation_and_ground_state": ["The learned potential PET-OMat, first guess at the structure, which DFT may not use (9 atoms): 7 s on 4 vCPUs (AMD EPYC).", "r²SCAN single point, 5 runs (9 atoms): from 13 s (210 k-points, light settings) to 31 s (600 k-points) on 4 vCPUs (AMD EPYC), summing to 1.7 min.", "r²SCAN relaxation, 2 runs (9 atoms): 11 s (275 k-points, 5 steps) and 29 s (600 k-points, 6 steps) on 16 vCPUs (AMD EPYC).", "r²SCAN single point with band energies (9 atoms, 288 k-points, bands at 256 k-points): 17 s on 16 vCPUs (AMD EPYC).", "r²SCAN single point with density of states (9 atoms, 144 k-points, 1,152-point k-mesh for the density of states): 13 s on 16 vCPUs (AMD EPYC).", "r²SCAN+SOC single point with density of states (9 atoms, 144 k-points, 1,152-point k-mesh for the density of states): 41 s on 16 vCPUs (AMD EPYC).", "Together these used 37 vCPU-minutes."]}}